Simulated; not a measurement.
{"material": "amorphous Si₀.₈Be₀.₂O₁.₈ on Si", "family": "amorphous insulators on silicon, germanium and other cubic channels", "design": {"channel": "Si", "host": "Si", "guest": "Be", "share": 0.2, "nitrogen": 0}, "what": "one periodic stack of amorphous Si₀.₈Be₀.₂O₁.₈ and Si(001), with two interfaces", "formula": "Be9O97Si124", "method": "A stack is periodic, with two abrupt interfaces on Si(001), and has no native oxide, interlayer, hydrogen or fixed charge. The insulator has just enough extra anions to take the electrons of the faces' cut bonds. The insulator was melted and quenched between the faces by the learned potential PET-MAD, with every mass set to 25 u, under restraints that keep the channel whole, its back bonds free of anions, the anions apart and the film unpolarised. Then r²SCAN relaxed it for up to about eight steps at one k-point, with the channel's inner planes held, and lined up the two sides by the potentials at their atoms. The insulator's edges are medians over 6 cells of the glass alone, which PET-MAD quenched and r²SCAN relaxed. They are from PBE0 with 1/ε∞ of exact exchange, in one snapshot of PET-MAD's zero-point and 300 K vibrations. The channel's edges are HSE06's at r²SCAN's lattice, with the valence edge raised as spin–orbit coupling raises r²SCAN's. The code is our DFT code, but for the channel's lattice and spin–orbit shift and the glass's ε∞, which are VASP's.", "check_against_measurements": {"summary": "This method failed its check, against internal photoemission from one group on 12 channels and photoemission from seven groups on silicon. Between channels, a change in the insulator's conduction edge over the channel's valence edge was 0.68 eV off (root mean square), where 0.5 was allowed and predicting no change gives 0.70. A change of insulator was 0.69 eV off for electrons, against 0.64, and 0.87 for holes, against 0.92. Without silica, both were about twice as far off as predicting no change. Against internal photoemission, the conduction edges of insulators other than silica lay 0.5 eV too low on silicon, on average, and 0.5 eV too high on germanium. Barriers for holes were 0.7 eV too high on average, and Al₂O₃'s and HfO₂'s on silicon 0.9 to 2.3 eV too high. Nine of the alloy channels weren't compared, SiGe among them. The channel's gap, which the barrier for electrons subtracts, is unchecked, as are the density, the permittivity and the bonds.", "properties": {}}, "caveats": ["The potential feels no long-range field, and it sets where the ions near the interface end up, and so the interface's dipole. Melting eight pairs again in r²SCAN moved their mean barriers by up to 0.7 eV, and the standard errors leave that out.", "A stack has a gap if r²SCAN gives it over 0.3 eV at its one k-point. The others are averaged in, and the mean is unsound if they are the majority.", "By our own rule, a cell is partly crystallised if its cations' strongest Bragg peak is over half a perfect crystal's. Glassy ones have 0.15 to 0.4 of it, and some lie between.", "The hybrid's gaps of these glasses can miss those of real films by about 2 eV either way. Silica's is 9.9 eV against a measured 8.9 (Afanas'ev and Stesmans, 2000)."], "against_photoemission": "This very pair wasn't compared. In the check's SiO₂ on Si, the insulator's conduction edge over the channel's valence edge is 0.11 eV below the median of 3 series of measurements (whose values span 0.2 eV), and the barrier for holes is 1.13 eV above the median of 5 series of measurements (whose values span 0.5 eV). This design may miss by another amount.", "this_stack": {"electron_barrier_ev": 2.345, "hole_barrier_ev": 5.833, "r2scan_gap_at_one_k_point_ev": 1.095}, "mean_of_all_stacks": {"electron_barrier_ev": 3.11, "hole_barrier_ev": 5.065, "percent_with_a_gap": 80.0}, "partly_crystallised": false, "strongest_bragg_peak_of_the_cations": 0.31, "mean_atom_of_the_channel_faces": {"bonds_to_insulator_anions": 2.0, "bonds_to_insulator_cations": 0.0, "bonds_along_the_face": 0.0, "share_with_under_four_bonds": 0.0}, "largest_force_left_ev_angstrom": 0.058, "quench_ps": 13.8, "structure_from_learned_potential": {"lattice_angstrom": [[10.88, 0.0, 0.0], [0.0, 10.88, 0.0], [0.0, 0.0, 31.914]], "sites_fractional": [["Si", 0.0415, 0.0497, 0.4312], ["Si", 0.2493, 0.2482, 0.4182], ["Si", 0.0344, 0.5137, 0.4342], ["Si", 0.2245, 0.736, 0.4213], ["Si", 0.5167, 0.0132, 0.4252], ["Si", 0.7205, 0.2276, 0.4267], ["Si", 0.4337, 0.4685, 0.4272], ["Si", 0.7536, 0.7333, 0.4327], ["Si", 0.1186, 0.3768, 0.3824], ["Si", 0.3785, 0.1187, 0.3808], ["Si", 0.1199, 0.8889, 0.3853], ["Si", 0.3628, 0.6209, 0.3806], ["Si", 0.6099, 0.3777, 0.3883], ["Si", 0.8779, 0.1293, 0.3874], ["Si", 0.6293, 0.8643, 0.3873], ["Si", 0.878, 0.6133, 0.3892], ["Si", 0.9945, 0.2502, 0.3412], ["Si", 0.2489, 0.9978, 0.34], ["Si", 0.9959, 0.7498, 0.3441], ["Si", 0.2434, 0.4967, 0.3386], ["Si", 0.5007, 0.2514, 0.3407], ["Si", 0.7529, 0.9966, 0.3438], ["Si", 0.5005, 0.7475, 0.3423], ["Si", 0.7461, 0.4975, 0.3445], ["Si", 0.125, 0.125, 0.2983], ["Si", 0.375, 0.375, 0.2983], ["Si", 0.125, 0.625, 0.2983], ["Si", 0.375, 0.875, 0.2983], ["Si", 0.625, 0.125, 0.2983], ["Si", 0.875, 0.375, 0.2983], ["Si", 0.625, 0.625, 0.2983], ["Si", 0.875, 0.875, 0.2983], ["Si", 0.0, 0.0, 0.2557], ["Si", 0.25, 0.25, 0.2557], ["Si", 0.0, 0.5, 0.2557], ["Si", 0.25, 0.75, 0.2557], ["Si", 0.5, 0.0, 0.2557], ["Si", 0.75, 0.25, 0.2557], ["Si", 0.5, 0.5, 0.2557], ["Si", 0.75, 0.75, 0.2557], ["Si", 0.125, 0.375, 0.2131], ["Si", 0.375, 0.125, 0.2131], ["Si", 0.125, 0.875, 0.2131], ["Si", 0.375, 0.625, 0.2131], ["Si", 0.625, 0.375, 0.2131], ["Si", 0.875, 0.125, 0.2131], ["Si", 0.625, 0.875, 0.2131], ["Si", 0.875, 0.625, 0.2131], ["Si", 0.0, 0.25, 0.1705], ["Si", 0.25, 0.0, 0.1705], ["Si", 0.0, 0.75, 0.1705], ["Si", 0.25, 0.5, 0.1705], ["Si", 0.5, 0.25, 0.1705], ["Si", 0.75, 0.0, 0.1705], ["Si", 0.5, 0.75, 0.1705], ["Si", 0.75, 0.5, 0.1705], ["Si", 0.125, 0.125, 0.1278], ["Si", 0.375, 0.375, 0.1278], ["Si", 0.125, 0.625, 0.1278], ["Si", 0.375, 0.875, 0.1278], ["Si", 0.625, 0.125, 0.1278], ["Si", 0.875, 0.375, 0.1278], ["Si", 0.625, 0.625, 0.1278], ["Si", 0.875, 0.875, 0.1278], ["Si", 0.0053, 0.0012, 0.0854], ["Si", 0.2444, 0.2522, 0.0856], ["Si", 0.0003, 0.5028, 0.085], ["Si", 0.2464, 0.7513, 0.0856], ["Si", 0.5017, 0.0011, 0.0852], ["Si", 0.7523, 0.2466, 0.0853], ["Si", 0.5042, 0.4995, 0.0855], ["Si", 0.7456, 0.7498, 0.085], ["Si", 0.1276, 0.3823, 0.0416], ["Si", 0.3713, 0.127, 0.0452], ["Si", 0.1283, 0.8791, 0.0413], ["Si", 0.375, 0.6267, 0.0456], ["Si", 0.6273, 0.3701, 0.0429], ["Si", 0.8885, 0.1311, 0.043], ["Si", 0.6253, 0.877, 0.0411], ["Si", 0.8705, 0.6241, 0.043], ["Si", 0.9934, 0.2749, 0.9976], ["Si", 0.2795, 0.9835, 0.9999], ["Si", 0.9736, 0.7753, 0.0044], ["Si", 0.275, 0.4884, 0.0009], ["Si", 0.4706, 0.2724, 0.0037], ["Si", 0.7777, 0.9887, 0.0045], ["Si", 0.4746, 0.7668, 0.0024], ["Si", 0.775, 0.4694, 0.0013], ["O", 0.841, 0.0241, 0.7346], ["Be", 0.6376, 0.041, 0.5218], ["O", 0.0481, 0.5489, 0.9036], ["O", 0.2425, 0.0554, 0.9565], ["Si", 0.9243, 0.7262, 0.5583], ["O", 0.8621, 0.6748, 0.8752], ["Si", 0.125, 0.643, 0.9328], ["O", 0.1463, 0.6965, 0.6996], ["O", 0.591, 0.5787, 0.8904], ["Si", 0.1062, 0.5295, 0.5262], ["O", 0.8818, 0.372, 0.9851], ["Si", 0.6622, 0.3754, 0.5962], ["O", 0.6672, 0.5197, 0.6021], ["O", 0.4926, 0.8669, 0.6235], ["O", 0.5895, 0.1735, 0.5216], ["O", 0.4523, 0.5613, 0.4682], ["Be", 0.8981, 0.9984, 0.6922], ["O", 0.1721, 0.119, 0.7918], ["O", 0.876, 0.5921, 0.7579], ["Si", 0.6651, 0.6178, 0.6916], ["O", 0.793, 0.812, 0.7851], ["Si", 0.2368, 0.4467, 0.748], ["O", 0.3266, 0.6858, 0.6458], ["O", 0.6836, 0.1977, 0.7005], ["O", 0.7359, 0.2987, 0.6337], ["Si", 0.6246, 0.3077, 0.8044], ["Si", 0.6718, 0.2928, 0.5132], ["Si", 0.8496, 0.7774, 0.6437], ["O", 0.6782, 0.2493, 0.9111], ["Si", 0.7275, 0.3512, 0.7125], ["O", 0.378, 0.8748, 0.9877], ["O", 0.039, 0.6566, 0.5379], ["Si", 0.9315, 0.5409, 0.872], ["Si", 0.1787, 0.7532, 0.7449], ["O", 0.8833, 0.1312, 0.6632], ["Si", 0.183, 0.1737, 0.7435], ["O", 0.3081, 0.4949, 0.7897], ["Si", 0.5812, 0.5702, 0.4937], ["O", 0.3895, 0.7961, 0.5278], ["O", 0.3169, 0.713, 0.7603], ["O", 0.6553, 0.0261, 0.7698], ["Si", 0.2743, 0.8073, 0.8712], ["O", 0.8763, 0.8825, 0.9907], ["O", 0.6929, 0.3475, 0.7613], ["O", 0.0282, 0.0118, 0.924], ["O", 0.486, 0.6436, 0.8171], ["O", 0.0542, 0.1931, 0.7175], ["Si", 0.7905, 0.2788, 0.8789], ["O", 0.5934, 0.9237, 0.5555], ["O", 0.005, 0.019, 0.8403], ["Si", 0.6242, 0.1311, 0.9363], ["Si", 0.4382, 0.7761, 0.6591], ["Be", 0.3754, 0.8675, 0.4862], ["O", 0.3753, 0.3809, 0.9876], ["O", 0.91, 0.8782, 0.6732], ["O", 0.7165, 0.5979, 0.8175], ["O", 0.6044, 0.4276, 0.5051], ["O", 0.3883, 0.8734, 0.6939], ["Si", 0.9722, 0.2541, 0.6804], ["Be", 0.7756, 0.9342, 0.7663], ["O", 0.6597, 0.0563, 0.6283], ["Si", 0.2262, 0.6026, 0.6706], ["O", 0.3412, 0.353, 0.4416], ["Si", 0.8744, 0.925, 0.496], ["O", 0.1227, 0.6339, 0.4342], ["O", 0.5133, 0.6796, 0.9626], ["O", 0.9891, 0.5236, 0.826], ["O", 0.0387, 0.4712, 0.4836], ["Be", 0.521, 0.7935, 0.5411], ["O", 0.254, 0.3015, 0.7482], ["O", 0.2675, 0.0933, 0.7116], ["O", 0.6171, 0.121, 0.4344], ["O", 0.6993, 0.5184, 0.9606], ["O", 0.2774, 0.7795, 0.4668], ["O", 0.2219, 0.5603, 0.9596], ["Si", 0.15, 0.0558, 0.8379], ["O", 0.7309, 0.8329, 0.6181], ["O", 0.5454, 0.682, 0.6721], ["O", 0.8385, 0.9192, 0.89], ["O", 0.6445, 0.8196, 0.8644], ["O", 0.2871, 0.5049, 0.7043], ["O", 0.7919, 0.6646, 0.6712], ["O", 0.2648, 0.3334, 0.6106], ["Si", 0.6296, 0.6283, 0.9365], ["O", 0.1764, 0.1453, 0.88], ["Si", 0.5891, 0.5618, 0.8397], ["O", 0.4616, 0.961, 0.4686], ["O", 0.0908, 0.4759, 0.753], ["Si", 0.7605, 0.6722, 0.7756], ["O", 0.763, 0.2779, 0.4727], ["O", 0.0856, 0.4297, 0.565], ["O", 0.8009, 0.6564, 0.5484], ["O", 0.8863, 0.169, 0.8882], ["O", 0.5203, 0.2058, 0.7936], ["O", 0.0407, 0.3134, 0.6411], ["O", 0.6554, 0.6594, 0.7403], ["Be", 0.3025, 0.6923, 0.5087], ["O", 0.8737, 0.3443, 0.7037], ["Si", 0.773, 0.7877, 0.889], ["O", 0.2261, 0.9296, 0.8468], ["O", 0.4121, 0.8389, 0.8877], ["Si", 0.7354, 0.1627, 0.6508], ["O", 0.7315, 0.0715, 0.9649], ["O", 0.7599, 0.0113, 0.5028], ["O", 0.143, 0.5291, 0.638], ["O", 0.523, 0.3254, 0.5987], ["Si", 0.6208, 0.9227, 0.6057], ["O", 0.0726, 0.2287, 0.9561], ["O", 0.1926, 0.7593, 0.9105], ["Be", 0.7243, 0.0994, 0.7358], ["O", 0.0255, 0.7057, 0.9634], ["O", 0.7424, 0.3246, 0.5568], ["O", 0.6768, 0.6354, 0.4619], ["O", 0.6595, 0.4662, 0.6917], ["O", 0.8481, 0.4176, 0.883], ["O", 0.8416, 0.8159, 0.4624], ["O", 0.9466, 0.7323, 0.6091], ["Si", 0.5214, 0.0568, 0.7902], ["Si", 0.3463, 0.634, 0.8019], ["Si", 0.1337, 0.1162, 0.9288], ["Si", 0.1338, 0.4006, 0.6119], ["O", 0.2465, 0.5702, 0.5204], ["O", 0.7239, 0.7443, 0.9348], ["O", 0.573, 0.6549, 0.5367], ["O", 0.5069, 0.9999, 0.8355], ["Si", 0.9343, 0.0285, 0.8849], ["O", 0.9232, 0.8656, 0.5396], ["O", 0.1519, 0.1514, 0.4426], ["O", 0.5163, 0.1903, 0.9643], ["O", 0.5613, 0.4181, 0.8298], ["O", 0.736, 0.2536, 0.8324], ["O", 0.0794, 0.7059, 0.7789], ["O", 0.1913, 0.9, 0.7432], ["O", 0.4158, 0.9953, 0.7629], ["O", 0.5695, 0.0144, 0.9112], ["Be", 0.6868, 0.6109, 0.5671], ["Si", 0.5342, 0.9156, 0.8753], ["Si", 0.3196, 0.9616, 0.7265], ["O", 0.9913, 0.9997, 0.4757], ["Si", 0.0085, 0.5737, 0.779], ["Be", 0.3928, 0.3316, 0.6009], ["O", 0.2689, 0.6891, 0.8407]]}, "structure_after_r2scan": {"lattice_angstrom": [[10.88, 0.0, 0.0], [0.0, 10.88, 0.0], [0.0, 0.0, 31.914]], "sites_fractional": [["Si", 0.0422, 0.0495, 0.4294], ["Si", 0.2513, 0.2468, 0.4167], ["Si", 0.0367, 0.5157, 0.4317], ["Si", 0.2276, 0.7355, 0.4189], ["Si", 0.5204, 0.0107, 0.424], ["Si", 0.7232, 0.2263, 0.4241], ["Si", 0.4359, 0.4667, 0.4255], ["Si", 0.7581, 0.7313, 0.4288], ["Si", 0.121, 0.3764, 0.3818], ["Si", 0.3801, 0.1161, 0.3807], ["Si", 0.1217, 0.8895, 0.3846], ["Si", 0.365, 0.6196, 0.3795], ["Si", 0.6116, 0.3776, 0.3876], ["Si", 0.8802, 0.1291, 0.386], ["Si", 0.6315, 0.863, 0.3862], ["Si", 0.8808, 0.6111, 0.3869], ["Si", 0.9963, 0.2509, 0.3403], ["Si", 0.2496, 0.9985, 0.3394], ["Si", 0.998, 0.75, 0.3431], ["Si", 0.2439, 0.4967, 0.3379], ["Si", 0.5007, 0.2507, 0.3406], ["Si", 0.7536, 0.9967, 0.343], ["Si", 0.5014, 0.7475, 0.3415], ["Si", 0.7461, 0.4968, 0.3433], ["Si", 0.125, 0.125, 0.2983], ["Si", 0.375, 0.375, 0.2983], ["Si", 0.125, 0.625, 0.2983], ["Si", 0.375, 0.875, 0.2983], ["Si", 0.625, 0.125, 0.2983], ["Si", 0.875, 0.375, 0.2983], ["Si", 0.625, 0.625, 0.2983], ["Si", 0.875, 0.875, 0.2983], ["Si", 0.0, 0.0, 0.2557], ["Si", 0.25, 0.25, 0.2557], ["Si", 0.0, 0.5, 0.2557], ["Si", 0.25, 0.75, 0.2557], ["Si", 0.5, 0.0, 0.2557], ["Si", 0.75, 0.25, 0.2557], ["Si", 0.5, 0.5, 0.2557], ["Si", 0.75, 0.75, 0.2557], ["Si", 0.125, 0.375, 0.2131], ["Si", 0.375, 0.125, 0.2131], ["Si", 0.125, 0.875, 0.2131], ["Si", 0.375, 0.625, 0.2131], ["Si", 0.625, 0.375, 0.2131], ["Si", 0.875, 0.125, 0.2131], ["Si", 0.625, 0.875, 0.2131], ["Si", 0.875, 0.625, 0.2131], ["Si", 0.0, 0.25, 0.1705], ["Si", 0.25, 0.0, 0.1705], ["Si", 0.0, 0.75, 0.1705], ["Si", 0.25, 0.5, 0.1705], ["Si", 0.5, 0.25, 0.1705], ["Si", 0.75, 0.0, 0.1705], ["Si", 0.5, 0.75, 0.1705], ["Si", 0.75, 0.5, 0.1705], ["Si", 0.125, 0.125, 0.1278], ["Si", 0.375, 0.375, 0.1278], ["Si", 0.125, 0.625, 0.1278], ["Si", 0.375, 0.875, 0.1278], ["Si", 0.625, 0.125, 0.1278], ["Si", 0.875, 0.375, 0.1278], ["Si", 0.625, 0.625, 0.1278], ["Si", 0.875, 0.875, 0.1278], ["Si", 0.0054, 0.001, 0.0852], ["Si", 0.2448, 0.2516, 0.0853], ["Si", 1.0, 0.5028, 0.0846], ["Si", 0.247, 0.7507, 0.0852], ["Si", 0.5015, 0.001, 0.0848], ["Si", 0.7519, 0.2468, 0.0851], ["Si", 0.5039, 0.4998, 0.0852], ["Si", 0.7455, 0.7497, 0.0845], ["Si", 0.1271, 0.3818, 0.0409], ["Si", 0.3711, 0.1262, 0.0442], ["Si", 0.1275, 0.8779, 0.0406], ["Si", 0.3754, 0.6263, 0.0444], ["Si", 0.6259, 0.3695, 0.0423], ["Si", 0.8878, 0.1309, 0.0427], ["Si", 0.6249, 0.8775, 0.04], ["Si", 0.8698, 0.6236, 0.0419], ["Si", 0.9914, 0.2749, 0.9972], ["Si", 0.2787, 0.982, 0.9992], ["Si", 0.9722, 0.7756, 0.0032], ["Si", 0.2748, 0.4876, 0.0001], ["Si", 0.4695, 0.2726, 0.0026], ["Si", 0.7787, 0.9892, 0.0036], ["Si", 0.4741, 0.7675, 0.0011], ["Si", 0.7736, 0.4679, 0.0005], ["O", 0.8383, 0.0198, 0.7306], ["Be", 0.634, 0.0359, 0.5169], ["O", 0.0488, 0.5499, 0.9018], ["O", 0.2403, 0.0532, 0.9554], ["Si", 0.932, 0.7209, 0.5545], ["O", 0.863, 0.6738, 0.8717], ["Si", 0.1242, 0.643, 0.9323], ["O", 0.1454, 0.698, 0.698], ["O", 0.592, 0.5767, 0.8888], ["Si", 0.1122, 0.5301, 0.5234], ["O", 0.8803, 0.3713, 0.9829], ["Si", 0.6693, 0.373, 0.5931], ["O", 0.6774, 0.5171, 0.5985], ["O", 0.4955, 0.8715, 0.623], ["O", 0.5935, 0.1711, 0.5186], ["O", 0.4575, 0.5582, 0.467], ["Be", 0.9004, 0.9973, 0.6888], ["O", 0.1738, 0.1205, 0.7909], ["O", 0.876, 0.5898, 0.7562], ["Si", 0.6674, 0.6148, 0.6888], ["O", 0.7896, 0.8099, 0.7812], ["Si", 0.2371, 0.4478, 0.7464], ["O", 0.3286, 0.6903, 0.6454], ["O", 0.6863, 0.1955, 0.6969], ["O", 0.7427, 0.2967, 0.6307], ["Si", 0.6243, 0.3083, 0.802], ["Si", 0.6784, 0.289, 0.5105], ["Si", 0.85, 0.7734, 0.6398], ["O", 0.6765, 0.2432, 0.9074], ["Si", 0.7284, 0.3491, 0.7097], ["O", 0.3766, 0.8739, 0.985], ["O", 0.0549, 0.6626, 0.5353], ["Si", 0.9324, 0.5396, 0.8706], ["Si", 0.1773, 0.7536, 0.7437], ["O", 0.8902, 0.1317, 0.6607], ["Si", 0.1866, 0.1744, 0.7427], ["O", 0.3069, 0.4967, 0.7881], ["Si", 0.5896, 0.5671, 0.4906], ["O", 0.3992, 0.786, 0.5248], ["O", 0.3158, 0.7137, 0.7587], ["O", 0.653, 0.0236, 0.7659], ["Si", 0.2732, 0.8075, 0.87], ["O", 0.8756, 0.8829, 0.9879], ["O", 0.6889, 0.3468, 0.758], ["O", 0.027, 0.0102, 0.9218], ["O", 0.4855, 0.6439, 0.8154], ["O", 0.0591, 0.193, 0.7156], ["Si", 0.7901, 0.2776, 0.8767], ["O", 0.5946, 0.9207, 0.5531], ["O", 0.006, 0.018, 0.8381], ["Si", 0.6242, 0.1297, 0.9357], ["Si", 0.4419, 0.7788, 0.6583], ["Be", 0.3835, 0.8631, 0.4846], ["O", 0.3742, 0.3803, 0.9853], ["O", 0.9071, 0.8801, 0.6675], ["O", 0.7146, 0.5963, 0.8152], ["O", 0.6151, 0.4259, 0.5027], ["O", 0.3947, 0.8753, 0.6939], ["Si", 0.977, 0.2551, 0.6788], ["Be", 0.7734, 0.9328, 0.7632], ["O", 0.6706, 0.0517, 0.6253], ["Si", 0.2277, 0.6057, 0.6694], ["O", 0.3433, 0.3522, 0.44], ["Si", 0.8743, 0.9199, 0.4923], ["O", 0.1231, 0.6373, 0.4326], ["O", 0.5139, 0.6834, 0.9601], ["O", 0.99, 0.5207, 0.8243], ["O", 0.0404, 0.4733, 0.4815], ["Be", 0.53, 0.788, 0.5383], ["O", 0.2569, 0.3029, 0.7459], ["O", 0.2731, 0.0935, 0.7115], ["O", 0.6186, 0.1212, 0.4318], ["O", 0.6968, 0.5146, 0.9592], ["O", 0.2868, 0.7768, 0.4638], ["O", 0.2208, 0.5595, 0.9585], ["Si", 0.1504, 0.0565, 0.8371], ["O", 0.7293, 0.8226, 0.6136], ["O", 0.5494, 0.6826, 0.6693], ["O", 0.8384, 0.9176, 0.8862], ["O", 0.6444, 0.816, 0.8637], ["O", 0.2876, 0.5071, 0.7028], ["O", 0.7946, 0.6627, 0.6688], ["O", 0.2696, 0.3389, 0.6086], ["Si", 0.63, 0.6263, 0.9355], ["O", 0.1753, 0.1444, 0.8792], ["Si", 0.5881, 0.5613, 0.8384], ["O", 0.4714, 0.9598, 0.469], ["O", 0.0907, 0.4762, 0.7508], ["Si", 0.7589, 0.6689, 0.7733], ["O", 0.7696, 0.2726, 0.4704], ["O", 0.0888, 0.4332, 0.5631], ["O", 0.8182, 0.6376, 0.5432], ["O", 0.887, 0.1682, 0.8844], ["O", 0.5215, 0.2043, 0.7912], ["O", 0.0456, 0.3167, 0.6398], ["O", 0.6555, 0.6523, 0.7377], ["Be", 0.3133, 0.6835, 0.5044], ["O", 0.8754, 0.3415, 0.7021], ["Si", 0.7745, 0.7851, 0.8876], ["O", 0.2265, 0.9296, 0.8448], ["O", 0.4122, 0.8387, 0.8848], ["Si", 0.7425, 0.1611, 0.6478], ["O", 0.7346, 0.0729, 0.9633], ["O", 0.7536, 0.9988, 0.4971], ["O", 0.1465, 0.5334, 0.6358], ["O", 0.5291, 0.3248, 0.5964], ["Si", 0.6241, 0.9198, 0.603], ["O", 0.0678, 0.2272, 0.9548], ["O", 0.1923, 0.7581, 0.909], ["Be", 0.7229, 0.0969, 0.7322], ["O", 0.0227, 0.7079, 0.9612], ["O", 0.749, 0.3182, 0.5542], ["O", 0.6801, 0.6332, 0.4576], ["O", 0.662, 0.4633, 0.6877], ["O", 0.8477, 0.4166, 0.8809], ["O", 0.8513, 0.8097, 0.4582], ["O", 0.9477, 0.7278, 0.6057], ["Si", 0.5232, 0.0553, 0.7893], ["Si", 0.3455, 0.6353, 0.8007], ["Si", 0.1315, 0.1152, 0.9284], ["Si", 0.1378, 0.4047, 0.6099], ["O", 0.2541, 0.5625, 0.5163], ["O", 0.7288, 0.7387, 0.9331], ["O", 0.5878, 0.6532, 0.5335], ["O", 0.5182, 0.0017, 0.8351], ["Si", 0.9343, 0.0274, 0.8827], ["O", 0.919, 0.8604, 0.5365], ["O", 0.152, 0.1515, 0.4409], ["O", 0.5164, 0.1929, 0.9623], ["O", 0.559, 0.4187, 0.8268], ["O", 0.7381, 0.2572, 0.8292], ["O", 0.0773, 0.7056, 0.777], ["O", 0.1906, 0.9003, 0.741], ["O", 0.4136, 0.9912, 0.7645], ["O", 0.5691, 0.01, 0.9118], ["Be", 0.7004, 0.6049, 0.5628], ["Si", 0.5363, 0.9143, 0.875], ["Si", 0.3217, 0.9606, 0.7265], ["O", 0.9904, 0.9995, 0.474], ["Si", 0.0081, 0.5722, 0.7776], ["Be", 0.3984, 0.3331, 0.599], ["O", 0.2667, 0.6908, 0.8386]]}, "definitions": "The barrier for holes is the channel's valence edge less the insulator's, and that for electrons is the insulator's conduction edge less the channel's. By our own rule, the glass's valence edge passes over one filled level for every 20 anions, which in oxides usually puts it 0.2 to 0.7 eV under the highest, and with nitrogen can put it further. Its conduction edge passes over up to as many empty levels that are spread over fewer than ten atoms.", "run_times": ["r²SCAN and HSE06 on the channel's crystal in our DFT code (8 atoms): 26 s on 16 vCPUs (Intel Xeon).", "melt, quench and vibrations of the glass with PET-MAD, 6 runs (126 atoms): 2,245 to 2,468 s each on 4 vCPUs (AMD EPYC).", "r²SCAN relaxation of the glass in our DFT code, 6 runs (126 atoms): 110 to 371 s each on 16 vCPUs (AMD EPYC).", "levels of the glass in our DFT code, once with HSE06 and twice with dielectric-dependent PBE0, 6 runs (126 atoms): 200 to 376 s each on 16 vCPUs (AMD EPYC, Intel Xeon).", "melt and quench of the insulator on the channel with PET-MAD, 10 runs (230 atoms): 702 to 1,488 s each on 16 vCPUs (AMD EPYC, Intel Xeon).", "r²SCAN relaxation of the stack in our DFT code, 10 runs (230 atoms): 87 to 315 s each on 16 vCPUs (AMD EPYC, Intel Xeon)."]}